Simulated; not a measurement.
{"material": "Sr on CdTe(001)", "family": "semiconductors under one contact", "design": {"semiconductor": "CdTe", "face": "(001)", "contact": "Sr"}, "name": "Sr on CdTe(001)", "semiconductor": "CdTe", "semiconductor_face": "(001)", "contact": "Sr", "contact_structure": "fcc", "contact_space_group": "Fm-3m", "spin": "none, so any magnetic order is left out", "terminating_element": null, "segregated_element": null, "method": "Periodic cells of alternating semiconductor and contact, each with two interfaces and its own orientation of the contact, which takes the strain. The learned potential PET-MAD chose each cell's endings and arrangement. Our DFT code then relaxed all but the semiconductor's middle in r²SCAN (PAW, 480 eV). A barrier joins r²SCAN's Fermi level to the bulk's HSE06 band edges through the electrostatic potential in that middle, with spin–orbit coupling in the valence edge. It and the interface energy are means of the cell's two interfaces. The interface energy is against the bulk semiconductor and the strained contact, whose strain energy is the learned potential's, at the chemical potentials given, which are in the middle of any range that is left free, and against the pure element for any added atoms. That with no reservoir has each cell at the potentials that favour it least, of those that the two crystals allow. A relaxation has settled once its forces are under 0.12 eV/Å and the next step promises under 0.03 eV, or once they are under 0.35 eV/Å and two steps have gained under 0.03 eV.", "check_against_measurements": {"summary": "The calculated electron barriers were compared with 84 published values, for cleanly laid metals and a few silicides on 16 semiconductors, and their difference between two semiconductors under one contact was 0.42 eV off (root mean square), or 0.38 eV without two partly finished cases. Diamond, SiC, GaN and ZnO were then set aside, as their barriers had been 0.6 to 1.2 eV off in separate checks of changing the contact, and on the other eleven it was 0.30 eV off, against 0.58 eV for predicting none, with barriers that were 0.16 eV too low on average, and nearly 0.4 eV on ZnS, ZnTe and CdTe. The difference between two contacts on one III–V crystal was worse than predicting none, and so was that between two nitrides or other such compounds on Si or Ge. On Ge, counting a later comparison, six of the seven contacts that were calculated under 0.35 eV measure 0.49 to 0.60. The ordered alloys, InAs, GaSb, AlSb, AlP, BP, BAs, BeTe, CdSe, the polar faces of CdS, compound contacts on any of these but Si and Ge, hole barriers, interface energies and the effect of changing the face are unchecked.", "properties": {"electron barrier": {"bar": "missed, with an error in a change of 0.42 eV, against a bar of 0.40 and 1.50 for predicting no change, once two partly finished cases are counted", "least_change_taken_as_resolved": "0.45 eV"}}, "failed": {"a barrier's change between two contacts on one III–V crystal": "an error in a change of 0.22 eV, against a bar of 0.40 and 0.17 for predicting no change", "a barrier's change between two nitrides or other such compounds on Si or Ge": "an error in a change of 0.36 eV, against a bar of 0.40 and 0.26 for predicting no change"}}, "notes": ["every interface is clean and at 0 K; the search lets the outer 3 to 4 Å of each crystal mix, which for a reactive metal can take up most or all of the contact, as that may be only 11 Å thick", "the search is short and can miss the lowest arrangement, and the barriers have no image lowering or band bending", "the k-mesh is shifted to leave out the zone's centre, so states at a band's very edge aren't sampled; a negative barrier means that the Fermi level lies in the band, and its size is rough", "VASP supplied the band edges' small steps from the k-mesh to the true extrema, and the spin–orbit shift"], "caution": "Some of these results are doubtful; see the notes after them.", "electron_barrier_eV": -0.47, "hole_barrier_eV": 1.71, "hse06_band_gap_eV": 1.24, "interface_energy_J_per_m2": -3.43, "interface_energy_with_no_reservoir_J_per_m2": -3.06, "values_are": "means over the cells", "cells_without_a_result": 0, "barrier_standard_error_eV": 0.39, "barrier_standard_error_is": "from the difference between a cell's two interfaces", "chemical_potentials_against_the_elements_eV": {"Cd": -0.57, "Te": -0.57, "Sr": 0.0}, "cells": [{"contact_face": "(100)", "contact_strains_percent": [-3.8, -3.8], "area_angstrom2": 86.1, "formula": "Cd28Sr23Te35", "electron_barrier_eV": -0.47, "hole_barrier_eV": 1.71, "interface_energy_J_per_m2": -3.43, "rough_electron_barriers_at_the_semiconductors_upper_and_lower_faces_from_the_field_in_its_middle_eV": [-0.07, -0.86], "k_mesh": [4, 4, 1], "largest_force_eV_per_angstrom": 0.055, "relaxation_settled": true, "thickest_mixed_layer_angstrom": 7.3, "contact_atoms": 23, "contact_atoms_over_3.6_angstrom_from_the_semiconductors": 0, "structure_from_the_learned_potential": {"lattice_angstrom": [[9.278, 0.0, 0.0], [0.0, 9.278, 0.0], [1.973, 4.437, 36.542]], "species": ["Te", "Te", "Te", "Te", "Cd", "Te", "Cd", "Cd", "Cd", "Sr", "Sr", "Sr", "Sr", "Te", "Te", "Te", "Te", "Cd", "Cd", "Cd", "Cd", "Te", "Te", "Te", "Te", "Cd", "Cd", "Cd", "Cd", "Te", "Te", "Te", "Te", "Cd", "Cd", "Cd", "Cd", "Te", "Te", "Te", "Te", "Cd", "Cd", "Cd", "Cd", "Te", "Te", "Te", "Te", "Cd", "Cd", "Cd", "Cd", "Te", "Te", "Te", "Te", "Sr", "Sr", "Sr", "Sr", "Cd", "Cd", "Te", "Cd", "Te", "Cd", "Te", "Sr", "Sr", "Sr", "Sr", "Sr", "Te", "Te", "Te", "Sr", "Sr", "Sr", "Sr", "Sr", "Sr", "Sr", "Sr", "Sr", "Sr"], "cartesian_positions_angstrom": [[0.728, 1.153, -16.173], [5.091, 3.145, -15.874], [8.768, 5.039, -12.474], [2.912, 6.925, -12.521], [6.525, 9.335, -12.622], [2.282, 2.068, -12.072], [8.868, 1.106, -11.35], [5.31, 2.756, -11.863], [5.548, 7.194, -11.078], [7.082, 4.607, -9.641], [2.293, 4.672, -10.019], [2.532, 9.176, -9.658], [6.93, 9.278, -9.014], [0.062, 6.95, -8.465], [0.068, 2.337, -8.384], [4.637, 2.368, -8.386], [4.586, 6.885, -8.215], [6.98, 2.364, -6.49], [7.087, 6.916, -6.48], [2.385, 2.334, -6.504], [2.212, 6.944, -6.479], [6.959, 4.639, -4.92], [6.959, 9.278, -4.92], [2.32, 4.639, -4.92], [2.32, 9.278, -4.92], [0.0, 0.0, -3.28], [0.0, 4.639, -3.28], [4.639, 0.0, -3.28], [4.639, 4.639, -3.28], [0.0, 2.32, -1.64], [0.0, 6.959, -1.64], [4.639, 2.32, -1.64], [4.639, 6.959, -1.64], [2.32, 6.959, 0.0], [2.32, 2.32, 0.0], [6.959, 6.959, 0.0], [6.959, 2.32, 0.0], [2.32, 9.278, 1.64], [2.32, 4.639, 1.64], [6.959, 9.278, 1.64], [6.959, 4.639, 1.64], [4.639, 4.639, 3.28], [4.639, 0.0, 3.28], [9.278, 4.639, 3.28], [9.278, 0.0, 3.28], [4.639, 6.959, 4.92], [4.639, 2.32, 4.92], [9.278, 6.959, 4.92], [9.278, 2.32, 4.92], [6.928, 2.199, 6.484], [6.919, 7.052, 6.482], [2.356, 2.389, 6.555], [2.368, 6.902, 6.562], [7.062, 4.625, 8.024], [2.427, 4.64, 8.421], [2.139, 9.307, 8.276], [7.014, 9.267, 8.388], [-0.006, 2.447, 9.395], [-0.027, 6.862, 9.261], [4.506, 9.36, 10.496], [5.137, 4.802, 10.598], [2.412, 6.835, 11.521], [2.596, 2.498, 12.285], [8.557, 4.682, 11.69], [0.981, 9.325, 11.803], [5.814, 2.213, 12.558], [1.749, 4.982, 13.5], [5.232, 7.294, 13.084], [5.574, 9.768, 15.198], [2.332, 8.254, 14.721], [8.257, 6.784, 13.965], [4.696, 4.459, 14.665], [-0.313, 2.35, 14.091], [8.519, 8.952, 16.396], [2.758, 11.374, 15.909], [7.428, 4.212, 16.718], [1.801, 9.756, 18.598], [6.686, 10.545, 18.769], [5.306, 6.65, 18.019], [1.563, 4.988, 17.024], [8.668, 4.417, 19.992], [-1.416, 1.078, 22.652], [4.123, 8.702, 22.091], [0.514, 6.996, 22.414], [5.675, 4.751, 22.218], [2.078, 3.071, 22.7]]}, "structure_relaxed_in_r2scan": {"lattice_angstrom": [[9.278, 0.0, 0.0], [0.0, 9.278, 0.0], [1.815, 4.448, 36.614]], "species": ["Te", "Te", "Te", "Te", "Cd", "Te", "Cd", "Cd", "Cd", "Sr", "Sr", "Sr", "Sr", "Te", "Te", "Te", "Te", "Cd", "Cd", "Cd", "Cd", "Te", "Te", "Te", "Te", "Cd", "Cd", "Cd", "Cd", "Te", "Te", "Te", "Te", "Cd", "Cd", "Cd", "Cd", "Te", "Te", "Te", "Te", "Cd", "Cd", "Cd", "Cd", "Te", "Te", "Te", "Te", "Cd", "Cd", "Cd", "Cd", "Te", "Te", "Te", "Te", "Sr", "Sr", "Sr", "Sr", "Cd", "Cd", "Te", "Cd", "Te", "Cd", "Te", "Sr", "Sr", "Sr", "Sr", "Sr", "Te", "Te", "Te", "Sr", "Sr", "Sr", "Sr", "Sr", "Sr", "Sr", "Sr", "Sr", "Sr"], "cartesian_positions_angstrom": [[0.734, 0.974, -16.392], [5.216, 3.147, -15.974], [8.873, 5.11, -12.404], [3.02, 6.977, -12.469], [6.571, 9.47, -12.661], [2.223, 2.01, -12.215], [8.824, 1.134, -11.387], [5.299, 2.844, -12.078], [5.687, 7.228, -11.113], [7.079, 4.524, -9.755], [2.352, 4.643, -10.156], [2.509, 9.127, -9.766], [6.966, 9.253, -9.043], [0.042, 6.899, -8.397], [0.085, 2.31, -8.413], [4.64, 2.331, -8.414], [4.553, 6.835, -8.247], [6.979, 2.368, -6.548], [7.039, 6.906, -6.529], [2.368, 2.335, -6.567], [2.244, 6.954, -6.521], [6.959, 4.639, -4.92], [6.959, 9.278, -4.92], [2.32, 4.639, -4.92], [2.32, 9.278, -4.92], [0.0, 0.0, -3.28], [0.0, 4.639, -3.28], [4.639, 0.0, -3.28], [4.639, 4.639, -3.28], [0.0, 2.32, -1.64], [0.0, 6.959, -1.64], [4.639, 2.32, -1.64], [4.639, 6.959, -1.64], [2.32, 6.959, 0.0], [2.32, 2.32, 0.0], [6.959, 6.959, 0.0], [6.959, 2.32, 0.0], [2.32, 9.278, 1.64], [2.32, 4.639, 1.64], [6.959, 9.278, 1.64], [6.959, 4.639, 1.64], [4.639, 4.639, 3.28], [4.639, 0.0, 3.28], [9.278, 4.639, 3.28], [9.278, 0.0, 3.28], [4.639, 6.959, 4.92], [4.639, 2.32, 4.92], [9.278, 6.959, 4.92], [9.278, 2.32, 4.92], [6.925, 2.256, 6.546], [6.923, 7.027, 6.541], [2.35, 2.42, 6.55], [2.362, 6.941, 6.569], [7.046, 4.644, 8.117], [2.361, 4.663, 8.327], [2.165, 9.342, 8.16], [6.956, 9.275, 8.35], [0.012, 2.37, 9.5], [0.022, 6.984, 9.416], [4.36, 9.28, 10.549], [4.906, 4.807, 10.607], [2.365, 6.819, 11.87], [2.652, 2.196, 12.798], [8.678, 4.706, 11.7], [0.944, 9.273, 11.976], [5.759, 2.253, 12.502], [1.789, 4.779, 13.627], [5.41, 7.181, 12.937], [5.758, 9.539, 14.975], [2.395, 8.301, 14.956], [8.381, 6.719, 14.084], [4.76, 4.479, 14.692], [-0.457, 2.348, 13.933], [8.637, 9.193, 16.404], [3.679, 11.23, 16.758], [7.525, 4.397, 16.736], [1.557, 9.848, 18.906], [6.368, 10.799, 18.711], [5.122, 6.386, 18.279], [1.593, 4.491, 16.977], [8.62, 4.496, 20.049], [-1.467, 1.132, 22.677], [4.176, 8.83, 22.194], [0.609, 7.139, 22.367], [5.607, 4.693, 22.229], [1.976, 3.128, 22.812]]}}], "notes_on_the_results": {"notes": ["in cell 1 the two interfaces together are rich in the semiconductor's anions, as the search could choose among a face's endings and add atoms; a real contact with fewer to draw on could have another barrier", "in cell 1 none of the contact's atoms is clear of the semiconductor's, so the Fermi level is the reacted layer's, which needn't be a metal", "at electron barriers under 0.12 eV the Fermi level is inside r²SCAN's own conduction band, whose electrons may hold the barrier up", "in its cell the two crystals have mixed, so the interface isn't abrupt: the barrier there is that of the mixed layer found, and not of the contact's own crystal and face, and the interface energy includes the heat of that reaction, as far as this thin cell and short search let it go", "the search could add or remove atoms at the chemical potentials given, as if from a reservoir, and the interface energy includes what that gained; had the two crystals been their only source, with pure elements left over, the same cells would give −3.06 J/m², or less if those elements reacted in turn", "in cell 1 the thin contact has sheared, changed its structure or lost its order, as most atoms in its middle have left its crystal's sites, and the interface energy includes what that gained", "the calculated gap is 0.2 to 0.4 eV narrower than the measured one"]}, "run_times": ["structure search with the learned potential PET-MAD (86 atoms): 549 s on 16 vCPUs (AMD EPYC).", "r²SCAN relaxation in our DFT code (86 atoms): 236 s on 16 vCPUs (AMD EPYC).", "r²SCAN single point in our DFT code (86 atoms): 1,502 s on 16 vCPUs (Intel Xeon)."]}